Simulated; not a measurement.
{"formula": "AuScTe2", "space_group": "P-42_1m", "property": "electronic permittivity and Born charges", "method": {"name": "HSE06 perturbation theory, with the ions held, on the structure from r²SCAN+rVV10", "program": "dft", "known_error": "In our tests of HSE06 on 19 crystals without moments, the electronic permittivity was typically 2% from the measured one, and at worst 35% too low."}, "notes": ["The indices and the reflectance, at normal incidence, hold well below the gap and above the vibrations, and the polarisability is by Clausius and Mossotti's relation. A single permittivity is a mean over directions, and the single index and the reflectance follow from the mean electronic permittivity. The principal indices are listed lowest first, and the birefringence is their spread.", "Tensors have x along a and y in the plane of a and b, and a Born tensor is that of the atom at its site's listed position, with a row for each direction of the field.", "The structure's stability wasn't tested in HSE06.", "The remaining notes are on the crystal's structure and ground state.", "The ground state's two gaps alone don't show whether spin–orbit coupling has inverted the bands.", "Without spin–orbit coupling, a narrow gap in r²SCAN+rVV10 of a compound of Sb, Te, Hg or Tl can be too wide as well as too narrow.", "With spin–orbit coupling a gap in r²SCAN+rVV10 is usually too narrow, unless the bands are inverted, so it needn't be nearer the real one than the gap without."], "caution": "Some of these results are doubtful; see the notes after them.", "structure": {"cell": {"a": 6.575, "c": 4.742}, "sites": [["Au", "2a", 0, 0, 0], ["Sc", "2c", 0, 0.5, 0.1677], ["Te", "4e", 0.1998, 0.6998, 0.6944]], "relaxed_in": "r²SCAN+rVV10", "starting_structure": "a calculated one from the Alexandria database"}, "values": {"electronic_permittivity": 13.8, "refractive_index": 3.72, "principal_refractive_indices": [3.483, 3.834, 3.834], "birefringence": 0.352, "reflectance_below_the_gap": 0.332, "electronic_polarisability_Å3_per_formula_unit": 19.8, "electronic_permittivity_tensor": [[14.7, 0, 0], [0, 14.7, 0], [0, 0, 12.1]], "born_charges_e": [{"site": "Au", "mean": 0.73, "tensor": [[0.8, 0.09, 0], [-0.09, 0.8, 0], [0, 0, 0.57]]}, {"site": "Sc", "mean": 3.96, "tensor": [[3.94, -0.04, 0], [-0.04, 3.94, 0], [0, 0, 3.98]]}, {"site": "Te", "mean": -2.34, "tensor": [[-2.37, -0.9, -0.08], [-0.9, -2.37, -0.08], [0.05, 0.05, -2.28]]}]}, "ground_state": {"method": "r²SCAN+rVV10", "program": "dft", "energy_above_hull_meV_per_atom": 61, "magnetic_order": "none"}, "notes_on_the_results": {"notes": ["The DFT code puts the error of ε∞ from its k-points at 0.55, or 4.0% of its mean, which is within the 5% that we allow.", "Where the gap without exact exchange is narrow or closed, as it is here, HSE06's electronic permittivity can be far off.", "Spin–orbit coupling may invert the bands, and these values, which leave it out, could then be far off."]}, "run_times": {"this_property": ["HSE06 single point (8 atoms, 48 k-points): 50 s on 16 vCPUs (Intel Xeon).", "HSE06 DFPT permittivity and Born charges with their ground state (8 atoms, 48 k-points, 1,200-point k-mesh for the field's response in a reduced basis, 12-point k-mesh for the exact exchange in that response): 19 min on 32 vCPUs (Intel Xeon).", "Together these used 10 vCPU-hours."]}}